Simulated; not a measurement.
{"formula": "Sc6ZnBi2", "space_group": "P-62m", "property": "magnetic ordering temperature, exchange couplings and magnons", "method": {"name": "r²SCAN linear response, with a classical Monte Carlo", "program": "The DFT code and UppASD 6.0.2"}, "notes": ["The spins are turned slightly, with all the electrons free to relax, and the energy is mapped on E = −Σ J e·e over pairs of unit vectors, so a positive J favours parallel spins.", "The Curie–Weiss temperature is much rougher than an ordering temperature, and can have the wrong sign where couplings compete.", "A coupling's neighbours are the number of such pairs that an atom of its first site has, on average.", "An element's sites are numbered as they come in the structure.", "The values leave out spin–orbit coupling.", "The remaining notes are on the crystal's structure and ground state.", "r²SCAN can give a metal moments that are too large, or that the real one lacks, and can choose the wrong order."], "caution": "Some of these results are doubtful; see the notes after them.", "values": {"curie_temperature_K": 580, "mean_field_temperature_K": 855, "curie_weiss_temperature_K": 840, "model_keeps_the_order": true, "magnon_bandwidth_meV": 836, "spin_wave_stiffness_meV_Å2": 475, "exchange_stiffness_pJ_per_m": 5.4, "mean_spins_with_what_they_induce_μB": {"Sc1": 1.09, "Sc2": 0.94}, "chief_couplings": [{"pair": "Sc2–Sc2", "distance_Å": 3.15, "neighbours": 2, "J_meV": 21.0}, {"pair": "Sc2–Sc2", "distance_Å": 4.15, "neighbours": 2, "J_meV": -4.5}, {"pair": "Sc1–Sc2", "distance_Å": 3.39, "neighbours": 4, "J_meV": 37.3}, {"pair": "Sc1–Sc2", "distance_Å": 3.5, "neighbours": 2, "J_meV": 22.6}, {"pair": "Sc1–Sc2", "distance_Å": 5.77, "neighbours": 4, "J_meV": 3.4}, {"pair": "Sc1–Sc1", "distance_Å": 4.09, "neighbours": 4, "J_meV": 8.6}, {"pair": "Sc1–Sc1", "distance_Å": 4.15, "neighbours": 2, "J_meV": -3.5}, {"pair": "Sc1–Sc1", "distance_Å": 6.76, "neighbours": 4, "J_meV": -5.3}]}, "structure": {"cell": {"a": 7.714, "c": 4.153}, "sites": [["Sc", "3f", 0.3992, 0, 0], ["Sc", "3g", 0.7646, 0, 0.5], ["Zn", "1a", 0, 0, 0], ["Bi", "2d", "1/3", "2/3", 0.5]], "relaxed_in": "r²SCAN", "starting_structure": "a calculated one from the Alexandria database"}, "ground_state": {"method": "r²SCAN", "program": "dft", "energy_above_hull_meV_per_atom": 13, "magnetic_order": "ferromagnetic"}, "notes_on_the_results": {"notes": ["In this calculation it is a metal. The moments on Zn (0.10 μB) and Bi (0.21 μB) count as induced, and not as spins. Induced moments are by Hirshfeld's partitioning.", "All of one atom's couplings add up to: Sc1 +209, Sc2 +232 meV. The model fades them out between 12 and 24 Å, and each sum is of the faded ones, though the chief couplings are given whole.", "In the model this order is stable against every small turn, so no spiral, canting or other order lies lower.", "Moments this small change their size as they turn, which the model leaves out, so the temperatures may be wrong by a factor of two or more.", "The magnons are from linear spin-wave theory without anisotropy. Their stiffness is the geometric mean of three principal values that run from 200 to 740 meV Å². The higher magnons would be broadened by the electrons' spin flips. The model holds these small moments at a fixed size, so its magnons may be far off.", "The response is on a k-mesh of 588 points, with a smearing of 0.1 eV.", "A metal's distant couplings converge slowly. In our test on 142 metals of up to 16 atoms, by the force theorem, a k-mesh 1.5 times as fine, with the couplings faded out by 36 Å, changed the mean-field temperature by a median 1%. It changed those stiffnesses and magnon speeds that we would give as values by a median 3%, and one in ten by over 14%, and it reversed the order's stability against small turns in 9 of the metals."]}, "run_times": {"this_property": ["r²SCAN single point (9 atoms, 112 k-points, spin-polarised, light settings): 18 s on 4 vCPUs (AMD EPYC).", "r²SCAN single point with exchange couplings (9 atoms, 588 k-points, spin-polarised): 28 min on 16 vCPUs (Intel Xeon).", "UppASD, classical Heisenberg Monte Carlo temperature scan with the model's ground state and spin waves (6 spins and 4,914 couplings per cell, supercells of some thousands of spins): 5.8 min on 4 vCPUs (Intel Xeon).", "Together these used 7.8 vCPU-hours."]}}